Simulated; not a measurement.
{"material": "amorphous SiO₂/largely crystalline HfO₂ with an oxide layer of 75% P and 25% Ti", "family": "dipole layers between amorphous silica and largely crystalline hafnia", "design": {"dopant": "P", "codopant": "Ti", "share": 25}, "added_cations_1e14_per_cm2": {"P": 5.44, "Ti": 1.81}, "method": "Learned potentials made this structure. NEP89 quenched the two films, and PET-MAD relaxed them, and then, with every mass set to 25 u, melted the middle of the stack at 5000 K, held it at 3200 K for 4.5 ps, cooled it to 1400 K in 9 ps and then to 100 K, and relaxed it. r²SCAN at 500 eV (PAW, Γ point, dipole correction) then relaxed it for up to 12 steps, towards 0.12 eV/Å. Atoms tagged 0 stayed where the potentials put them, and those tagged 2 moved as one body. The undoped stacks' and crystalline oxides' values were calculated beforehand in the DFT code, with the same PAW files. A threshold shift is the vacuum step of a blank, which is the same stack with a layer of HfO₂, less this stack's. Each film's order is measured by the strongest Bragg peak of its outermost 12 cations, which is 1 in a perfect crystal. With only that many atoms, even a glass has a sizeable peak by chance. They are mostly atoms that are held during the melt, so either film can be less ordered nearer the layer. A cell counts only if a chain of bonds to oxygen joins the silica to the hafnia. By our own rule, a bond is within 1.25 times the sum of two covalent radii, or 3.1 Å for Ag, Cd, Hg, Tl, Pb, Bi and Po. This test wasn't applied to the blank's cells, or to those of the check against measurements. In trials with P alone, no chain of bonds joined the silica to the hafnia in 3 of 16 cells. The shift of such a cell is that of two separate faces with the oxide between them, and not of a bonded gate stack.", "check_against_measurements": "This method missed its check: for six elements, differences between mean shifts were 0.32 V off, where 0.25 was allowed and predicting no change gives 0.44. That supports a large change's direction, and not its size. The other quantities are unchecked. No measured shift was compared for P. Measured with Ti alone, in other stacks: about +0.25 V for 1 nm of its oxide (Maeng et al., Applied Physics Letters 96, 082905, 2010).", "limits": "There is no silicon channel, gate metal or fixed charge, and the layer was put at the interface by hand. The potentials have no explicit long-range electrostatics. PET-MAD's energies favour large dipoles more than r²SCAN's do, so it probably exaggerates differences between layers. The slab's free faces can set its gap. The melt's height is fixed by an assumed volume for each oxide, which the added thickness mostly repeats.", "zero_of_the_shifts": "The blank only adds HfO₂ to HfO₂, which should shift nothing, yet its vacuum step lies 0.26 ± 0.05 V from that of the stack with no layer, for an unknown cause. So the zero of these shifts is unsure by about that much, and those from the blank were mostly more negative than the measured ones.", "threshold_shift_of_all_cells_V": {"mean": -0.419, "standard_error": 0.09, "cells": 112, "mean_from_the_stack_with_no_layer": -0.178}, "r2SCAN": {"vacuum_step_hafnia_less_silica_eV": -2.745, "slab_gap_eV": 3.421, "highest_filled_state_shares": {"O": 0.96, "Si": 0.03, "Hf": 0.01, "Ti": 0.0, "P": 0.0}, "lowest_empty_state_shares": {"O": 0.2, "Si": 0.0, "Hf": 0.02, "Ti": 0.77, "P": 0.01}, "threshold_shift_V": 1.574, "largest_force_left_eV_per_angstrom": 0.096, "dopants": {"P": {"effective_coordination_number": 3.94, "oxygen_bond_angstrom": 1.54, "share_of_its_oxygens_on_Si": 0.0, "share_of_its_oxygens_on_Hf": 0.87}, "Ti": {"effective_coordination_number": 3.91, "oxygen_bond_angstrom": 1.849, "share_of_its_oxygens_on_Si": 0.25, "share_of_its_oxygens_on_Hf": 0.38}}, "strongest_Bragg_peak_of_the_outermost": {"Hf": 1.0, "Si": 0.69}, "fewest_bonds_to_cut_to_part_the_films": 4, "Si_O_Si_bridges": 46, "oxygens_on_one_Si": 4, "O_O_bonds": 0}, "structure_from_the_learned_potentials": {"cell_angstrom": [10.5, 10.5, 30.0], "elements": "O O O O O Si Si O O O O O O O Si O O Si O O O Si Si Si Si O O Si O O O Si O Si O O O O O O O Si O O O Si O Si O O Si Si O O Si O Si O O Si Si O O O Si O Si O O Si O Si Hf Hf Hf Hf Hf O O O O Hf O O Hf O Hf Hf Hf O O O O Hf O Hf O O O O O O O O O O O O O O O Hf Hf O Hf O Hf O O O Hf O Hf O O O O Hf O Hf O Hf Hf Hf O O O O O O O O O Hf Ti P O O O O P O O O O O Ti O P O O P O O O O O P O O P", "tags": "111011110011111000011110100010110000011011011000010000010010110001100001212121212122212122111222111222212211211212212212111122111111212212212211111111111111111111111111111", "positions_angstrom": [[4.08, 8.857, 12.08], [2.513, 7.567, 10.396], [2.066, 4.831, 10.115], [6.349, 4.383, 5.762], [6.972, 9.003, 9.236], [3.409, 7.398, 11.757], [1.654, 3.762, 11.269], [0.184, 4.135, 16.435], [3.03, 7.819, 6.115], [0.044, 4.913, 8.493], [10.336, 0.369, 9.796], [8.145, 3.217, 12.264], [10.082, 1.636, 12.049], [6.814, 5.054, 11.356], [3.028, 10.099, 12.069], [4.617, 9.996, 6.283], [5.6, 1.878, 5.769], [1.66, 4.864, 8.549], [2.139, 3.711, 7.517], [4.706, 6.466, 11.479], [7.27, 7.587, 11.412], [6.814, 3.466, 11.426], [2.473, 8.879, 9.453], [7.954, 4.515, 6.027], [6.215, 6.442, 10.902], [3.749, 8.804, 8.464], [10.024, 2.492, 7.448], [2.183, 3.877, 5.896], [6.671, 2.854, 9.913], [4.959, 3.397, 7.842], [1.931, 9.768, 13.21], [9.662, 3.042, 12.762], [3.728, 3.622, 5.466], [8.817, 10.15, 6.163], [9.662, 0.844, 5.431], [1.021, 2.878, 5.301], [1.15, 9.013, 8.461], [5.559, 2.887, 12.276], [6.279, 6.491, 9.277], [2.187, 6.271, 7.954], [0.339, 4.078, 12.218], [4.12, 2.395, 11.732], [5.723, 0.973, 8.241], [9.409, 8.469, 9.887], [2.482, 10.134, 10.506], [6.803, 7.678, 8.314], [1.872, 5.429, 5.488], [10.202, 9.527, 8.945], [5.679, 7.827, 7.145], [3.752, 0.99, 12.401], [5.149, 3.364, 6.214], [10.038, 2.383, 5.82], [9.385, 9.998, 7.664], [8.171, 4.303, 7.642], [5.798, 0.552, 6.659], [4.196, 2.233, 10.104], [9.48, 3.697, 8.39], [8.848, 3.365, 5.281], [1.335, 2.443, 10.362], [4.233, 8.568, 6.95], [7.936, 8.797, 10.536], [9.35, 2.913, 9.805], [7.244, 10.468, 6.28], [8.555, 5.945, 5.51], [9.135, 7.288, 6.23], [2.98, 3.482, 12.144], [5.396, 2.361, 9.028], [8.223, 7.359, 7.588], [0.26, 7.228, 6.407], [1.817, 6.752, 6.443], [8.934, 8.699, 5.428], [10.366, 1.785, 10.459], [0.921, 1.33, 24.283], [5.528, 5.051, 20.693], [3.516, 3.08, 23.198], [0.592, 10.394, 17.45], [8.764, 6.58, 23.175], [3.411, 2.58, 21.124], [2.399, 4.829, 22.903], [3.971, 6.719, 20.964], [7.644, 4.831, 22.89], [1.221, 8.144, 14.084], [4.886, 3.084, 24.672], [7.328, 10.074, 24.708], [6.18, 1.328, 24.294], [4.118, 4.645, 19.512], [3.516, 6.582, 23.196], [5.176, 1.703, 20.499], [8.762, 10.08, 23.174], [2.073, 3.078, 24.719], [8.565, 3.319, 18.832], [6.56, 6.996, 20.748], [3.639, 1.562, 18.934], [6.181, 4.83, 24.292], [10.131, 3.08, 24.65], [0.925, 4.827, 24.285], [8.908, 0.591, 14.19], [3.662, 10.144, 21.048], [9.501, 3.03, 14.375], [4.926, 1.336, 22.713], [4.926, 8.33, 22.711], [7.33, 6.58, 24.706], [2.071, 6.58, 24.712], [4.542, 0.052, 17.161], [7.645, 8.329, 22.887], [10.173, 1.333, 22.693], [7.512, 3.042, 16.574], [0.677, 1.47, 19.097], [10.174, 8.334, 22.695], [2.434, 10.019, 18.592], [0.961, 10.075, 21.106], [6.182, 8.327, 24.29], [6.333, 6.656, 17.362], [7.329, 3.081, 24.708], [0.925, 8.331, 24.283], [1.344, 6.949, 20.604], [3.514, 10.083, 23.195], [4.885, 10.083, 24.667], [0.306, 9.075, 16.002], [2.07, 10.081, 24.716], [0.124, 8.424, 20.577], [5.553, 8.214, 18.667], [2.106, 1.011, 20.484], [0.009, 8.849, 18.613], [10.132, 6.581, 24.649], [4.885, 6.582, 24.671], [9.86, 1.458, 16.815], [4.889, 8.55, 20.557], [6.503, 4.624, 18.329], [2.422, 5.733, 19.547], [8.331, 8.797, 15.221], [9.278, 7.945, 16.95], [8.762, 3.081, 23.175], [10.452, 3.112, 18.194], [2.398, 1.332, 22.9], [10.173, 4.828, 22.697], [8.213, 9.448, 17.777], [2.4, 8.334, 22.902], [4.924, 4.835, 22.712], [5.99, 10.348, 20.033], [10.129, 10.086, 24.649], [7.644, 1.329, 22.897], [6.578, 9.526, 13.817], [6.408, 10.088, 17.996], [8.578, 9.576, 13.262], [7.997, 7.386, 20.228], [2.387, 6.982, 12.935], [2.948, 6.96, 18.042], [6.987, 0.372, 15.974], [9.972, 8.488, 13.162], [3.284, 0.563, 17.778], [9.017, 6.559, 21.011], [2.241, 5.419, 16.257], [2.736, 7.818, 15.663], [8.42, 8.838, 20.456], [2.251, 1.079, 16.78], [8.656, 1.819, 15.442], [4.611, 6.2, 16.354], [3.177, 6.692, 16.54], [1.165, 4.264, 19.169], [8.029, 6.988, 18.752], [6.922, 9.456, 15.283], [0.182, 6.41, 17.429], [6.401, 2.003, 18.568], [7.892, 6.551, 16.336], [6.068, 8.631, 16.279], [8.077, 10.024, 11.55], [7.208, 3.246, 18.054], [0.261, 6.311, 14.962], [6.273, 3.251, 20.944], [0.629, 5.574, 16.225]]}, "structure_after_r2SCAN": {"cell_angstrom": [10.5, 10.5, 30.0], "elements": "O O O O O Si Si O O O O O O O Si O O Si O O O Si Si Si Si O O Si O O O Si O Si O O O O O O O Si O O O Si O Si O O Si Si O O Si O Si O O Si Si O O O Si O Si O O Si O Si Hf Hf Hf Hf Hf O O O O Hf O O Hf O Hf Hf Hf O O O O Hf O Hf O O O O O O O O O O O O O O O Hf Hf O Hf O Hf O O O Hf O Hf O O O O Hf O Hf O Hf Hf Hf O O O O O O O O O Hf Ti P O O O O P O O O O O Ti O P O O P O O O O O P O O P", "tags": "111011110011111000011110100010110000011011011000010000010010110001100001212121212122212122111222111222212211211212212212111122111111212212212211111111111111111111111111111", "positions_angstrom": [[4.177, 8.838, 12.022], [2.549, 7.561, 10.401], [2.088, 4.821, 10.111], [6.349, 4.383, 5.762], [6.981, 8.99, 9.267], [3.495, 7.379, 11.722], [1.668, 3.748, 11.248], [0.449, 4.108, 16.469], [3.03, 7.819, 6.115], [0.044, 4.913, 8.493], [10.335, 0.359, 9.81], [8.148, 3.153, 12.315], [10.114, 1.636, 12.045], [6.934, 5.038, 11.32], [3.136, 10.089, 12.044], [4.617, 9.996, 6.283], [5.6, 1.878, 5.769], [1.66, 4.864, 8.549], [2.139, 3.711, 7.517], [4.768, 6.416, 11.459], [7.303, 7.561, 11.413], [6.854, 3.453, 11.42], [2.475, 8.873, 9.449], [7.954, 4.515, 6.027], [6.276, 6.407, 10.882], [3.749, 8.804, 8.464], [10.024, 2.492, 7.448], [2.183, 3.877, 5.896], [6.691, 2.821, 9.92], [4.959, 3.397, 7.842], [2.089, 9.769, 13.24], [9.693, 3.042, 12.751], [3.728, 3.622, 5.466], [8.817, 10.15, 6.163], [9.662, 0.844, 5.431], [1.021, 2.878, 5.301], [1.15, 9.013, 8.461], [5.561, 2.965, 12.269], [6.295, 6.476, 9.264], [2.187, 6.271, 7.954], [0.347, 4.084, 12.185], [4.148, 2.408, 11.721], [5.723, 0.973, 8.241], [9.432, 8.449, 9.885], [2.512, 10.118, 10.518], [6.803, 7.678, 8.314], [1.872, 5.429, 5.488], [10.202, 9.527, 8.945], [5.679, 7.827, 7.145], [3.874, 0.972, 12.376], [5.149, 3.364, 6.214], [10.038, 2.383, 5.82], [9.385, 9.998, 7.664], [8.171, 4.303, 7.642], [5.798, 0.552, 6.659], [4.207, 2.262, 10.099], [9.48, 3.697, 8.39], [8.848, 3.365, 5.281], [1.348, 2.433, 10.341], [4.233, 8.568, 6.95], [7.97, 8.772, 10.549], [9.355, 2.914, 9.812], [7.244, 10.468, 6.28], [8.555, 5.945, 5.51], [9.135, 7.288, 6.23], [2.964, 3.434, 12.155], [5.408, 2.364, 9.02], [8.223, 7.359, 7.588], [0.26, 7.228, 6.407], [1.817, 6.752, 6.443], [8.934, 8.699, 5.428], [10.377, 1.785, 10.446], [1.148, 1.263, 24.302], [5.759, 4.99, 20.684], [3.743, 3.013, 23.217], [0.868, 10.389, 17.462], [8.991, 6.513, 23.194], [3.646, 2.515, 21.148], [2.626, 4.762, 22.922], [4.21, 6.66, 20.978], [7.872, 4.764, 22.91], [1.421, 8.145, 14.104], [5.114, 3.017, 24.691], [7.556, 10.007, 24.727], [6.408, 1.261, 24.314], [4.337, 4.58, 19.531], [3.744, 6.515, 23.215], [5.419, 1.644, 20.523], [8.989, 10.013, 23.193], [2.3, 3.011, 24.738], [8.824, 3.278, 18.918], [6.81, 6.939, 20.782], [3.906, 1.54, 18.949], [6.408, 4.763, 24.311], [10.358, 3.013, 24.669], [1.152, 4.76, 24.304], [9.215, 0.543, 14.265], [3.912, 10.083, 21.069], [9.61, 3.049, 14.38], [5.153, 1.269, 22.732], [5.154, 8.263, 22.73], [7.557, 6.513, 24.725], [2.299, 6.513, 24.731], [4.828, -0.008, 17.226], [7.872, 8.262, 22.906], [10.4, 1.266, 22.712], [7.779, 3.038, 16.652], [0.938, 1.443, 19.122], [10.401, 8.267, 22.714], [2.705, 9.997, 18.639], [1.21, 10.016, 21.139], [6.41, 8.26, 24.309], [6.608, 6.622, 17.376], [7.556, 3.014, 24.727], [1.152, 8.264, 24.302], [1.593, 6.91, 20.612], [3.741, 10.016, 23.214], [5.112, 10.016, 24.686], [0.573, 9.062, 16.023], [2.298, 10.014, 24.735], [0.37, 8.381, 20.58], [5.843, 8.164, 18.712], [2.356, 0.944, 20.487], [0.286, 8.836, 18.63], [10.359, 6.514, 24.668], [5.112, 6.515, 24.69], [10.147, 1.461, 16.84], [5.145, 8.495, 20.571], [6.754, 4.583, 18.427], [2.668, 5.707, 19.534], [8.594, 8.758, 15.246], [9.572, 7.91, 16.965], [8.99, 3.014, 23.194], [10.698, 3.084, 18.226], [2.625, 1.265, 22.919], [10.401, 4.761, 22.716], [8.498, 9.401, 17.809], [2.628, 8.267, 22.921], [5.151, 4.768, 22.731], [6.254, 10.288, 20.097], [10.356, 10.019, 24.668], [7.872, 1.262, 22.916], [6.817, 9.529, 13.886], [6.703, 10.051, 18.049], [8.81, 9.564, 13.268], [8.246, 7.326, 20.258], [2.519, 6.968, 12.942], [3.235, 6.961, 18.055], [7.269, 0.339, 16.039], [10.167, 8.445, 13.162], [3.566, 0.522, 17.811], [9.258, 6.49, 21.035], [2.5, 5.403, 16.298], [3.0, 7.788, 15.656], [8.673, 8.777, 20.495], [2.546, 1.019, 16.792], [8.905, 1.789, 15.476], [4.875, 6.17, 16.369], [3.448, 6.678, 16.548], [1.42, 4.225, 19.197], [8.29, 6.941, 18.786], [7.199, 9.428, 15.335], [0.469, 6.373, 17.52], [6.675, 1.962, 18.632], [8.172, 6.507, 16.379], [6.355, 8.595, 16.329], [8.179, 9.973, 11.596], [7.473, 3.214, 18.13], [0.473, 6.322, 15.064], [6.488, 3.196, 21.003], [0.891, 5.553, 16.292]]}, "notes_on_the_results": {"note": "This is one small cell. Its step scatters from cell to cell by 0.6 to 1.2 V, depending on the layer, so only the mean of many is a prediction. A state's shares are as the DFT code divides it among the atoms, and another division would give other shares. In 32 of the 112 cells in the mean, cutting 3 bonds or fewer would part the two films. The other 80 have a mean shift of −0.44 ± 0.11 V."}, "run_times": ["melt and quench of 2 cells with the learned potential PET-MAD, 64 runs (171 atoms): 2,286 to 6,537 s each on 4 vCPUs (AMD EPYC, Intel Xeon).", "r²SCAN relaxation, 127 runs (171 atoms): 95 to 1,172 s each on 16 vCPUs (AMD EPYC, Intel Xeon).", "HSE06 single point, 3 runs (171 atoms): 509 to 821 s each on 16 vCPUs (AMD EPYC, Intel Xeon)."]}